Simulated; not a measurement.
{"formula": "V3CrMn4", "space_group": "P4/mmm", "property": "surface energy and work function", "of": {"face": "(1 0 0)", "terminations": ["4 Mn, with V3Cr at 1.50 Å beneath it as cut", "V3Cr, with 4 Mn at 1.50 Å beneath it as cut"]}, "method": {"name": "r²SCAN on a slab", "program": "dft", "known_error": "In our r²SCAN tests on four faces of Fe and Ni, work functions were 0.25 to 1.0 eV too low, and Fe's mean surface energy matched measurement; other magnets' are untested."}, "notes": ["The slab was started in the crystal's magnetic order, and no other was tried at the face.", "The surface stress is rough: in our test on one face of a metal, it went from 0.8 to 1.9 N/m with the mesh and the thickness.", "The moments are sizes, for each element's outermost atoms, however deep those lie. Each is within a sphere whose radius is about 0.4 of its atom's shortest bond, so a change in that bond at the face changes the value by that alone.", "The slab's two sides differ, so its energy and stress are their means, and any pair of numbers is in the order of the terminations.", "The slab is bare and stoichiometric. A learned potential (PET-OMat) chose its cut and starting positions, from which r²SCAN relaxed it, with its middle held. A reconstruction may have been missed, and no other thickness was tried.", "The remaining notes are on the crystal's structure and ground state.", "r²SCAN can give a metal moments that are too large, or that the real one lacks, and can choose the wrong order.", "r²SCAN's large moments on V or Mn made several metals' volumes over 5% too large in our tests."], "structure": {"cell": {"a": 3.001, "c": 12.053}, "sites": [["V", "1a", 0, 0, 0], ["V", "2g", 0, 0, 0.2496], ["Cr", "1b", 0, 0, 0.5], ["Mn", "2h", 0.5, 0.5, 0.1239], ["Mn", "2h", 0.5, 0.5, 0.3713]], "relaxed_in": "r²SCAN", "starting_structure": "a calculated one from the Alexandria database", "slab": {"atoms": 32, "thickness_A": 12.0, "surface_cell": {"a": 3.0, "b": 12.05, "gamma": 90.0}}}, "values": {"mean_surface_energy_J_per_m2": 2.13, "work_function_eV": [3.69, 3.45], "mean_tensile_surface_stress_averaged_over_directions_N_per_m": 1.0, "outer_atoms_move_out_from_slab_middle_A": [{"Mn": 0.02}, {"V": -0.04, "Cr": -0.01}], "moment_within_spheres_of_topmost_atoms_μB": [{"Mn": 3.8, "V": 2.16, "Cr": 3.05}, {"Mn": 2.96, "V": 2.45, "Cr": 3.65}], "their_moment_within_spheres_in_the_crystal_μB": [{"Mn": {"least": 2.84, "greatest": 3.18}, "V": 2.08, "Cr": 2.97}, {"Mn": {"least": 2.84, "greatest": 3.18}, "V": 2.08, "Cr": 2.97}]}, "ground_state": {"method": "r²SCAN", "program": "dft", "energy_above_hull_meV_per_atom": 0, "magnetic_order": "ferrimagnetic"}, "notes_on_the_results": {"notes": ["The cut breaks 33.2 V–Mn (2.58 to 2.61 Å), 11.1 Cr–Mn (2.63 Å), 11.1 Mn–Mn (3.00 Å), 8.3 V–V (3.00 Å) and 2.8 Cr–Cr (3.00 Å) bonds per nm², for the two new faces together."]}, "run_times": {"this_property": ["The learned potential PET-OMat, first guess at the structure, which DFT may not use (8 atoms): 8 s on 4 vCPUs (Intel Xeon).", "The learned potential PET-OMat, screening and relaxations of candidate slabs, 3 runs (at most 96 atoms): from 26 s (1 face) to 3.5 min (15 faces) on 16 vCPUs (AMD EPYC), summing to 4.8 min.", "r²SCAN relaxation in a fixed cell, 3 runs (spin-polarised, cell with vacuum): from 25 s (8 atoms, 144 k-points, 4 steps) to 2.7 min (32 atoms, 36 k-points, 5 steps) on 16 vCPUs (Intel Xeon), summing to 4.6 min.", "r²SCAN single point, 5 runs (spin-polarised): from 24 s (8 atoms, 1,944 k-points) to 2.6 min (40 atoms, 65 k-points, cell with vacuum) on 16 vCPUs (Intel Xeon), summing to 7.2 min.", "r²SCAN single point (8 atoms, 324 k-points, spin-polarised, cell with vacuum): 88 s on 4 vCPUs (Intel Xeon).", "Together these used 4.5 vCPU-hours.", "These runs were for 3 cuts of its faces together."]}}